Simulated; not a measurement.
{"formula": "CsHI", "space_group": "Immm", "property": "refractive index and optical absorption", "method": {"name": "r²SCAN with spin–orbit coupling, by independent particles, with the shift that would give HSE06's gap without the coupling, and without excitons, local fields or phonons", "program": "dft", "known_error": "In our tests it missed 15 measured gaps of compounds of Tl, Pb or Bi by 0.4 eV on average, mostly too low, and eight refractive indices were 4% too high."}, "notes": ["Each transition is smeared by 0.1 eV, which limits how well an onset is placed.", "The onsets rest on HSE06's gap, which is too narrow in such halides, and leave out excitons, which lower a real edge and so take back part of that error. In our tests on five, that gap lay from 1.5 eV under the measured edge of absorption to 0.3 above it.", "The remaining notes are on the crystal's structure and ground state.", "The gap in r²SCAN+rVV10 is typically 20 to 30% too narrow, by our tests.", "With spin–orbit coupling a gap in r²SCAN+rVV10 is usually too narrow, so it needn't be nearer the real one than the gap without."], "caution": "The crystal's structure or ground state is in some doubt; see the notes after the results.", "structure": {"cell": {"a": 5.229, "b": 5.495, "c": 17.496}, "sites": [["Cs", "4i", 0, 0, 0.3591], ["H", "4g", 0, 0.4317, 0], ["I", "4i", 0, 0, 0.143]], "relaxed_in": "r²SCAN+rVV10", "starting_structure": "a calculated one from the Alexandria database"}, "values": {"refractive_index_at_long_wavelengths": 1.66, "electronic_permittivity": 2.76, "refractive_index_at_589_nm": 1.7, "refractive_index_at_589_nm_by_polarisation": {"along a": 1.7, "along b": 1.72, "along c": 1.68}, "birefringence_at_long_wavelengths": 0.034, "birefringence_at_589_nm": 0.035, "abbe_number": 26, "onset_of_direct_absorption_at_1_per_μm_eV": 4.85, "onset_above_band_gap_eV": 0.04, "onset_of_direct_absorption_at_10_per_μm_eV": 5.26, "direct_absorption_at_589_nm_per_μm": 0, "efficiency_of_an_ideal_solar_cell_0.5_μm_thick_by_direct_absorption_percent": 0.0}, "ground_state": {"method": "r²SCAN+rVV10", "program": "dft", "energy_above_hull_meV_per_atom": 76, "magnetic_order": "none"}, "notes_on_the_results": {"notes": ["Every transition is moved up by 0.43 eV, which without the coupling would make the least direct gap 5.14 eV, as in HSE06. The coupling narrows r²SCAN's least direct gap by 0.28 eV, to 4.42 eV, which the shift makes 4.85 eV. It narrows r²SCAN's band gap by 0.28 eV, and the same change turns the 5.10 eV in HSE06 into 4.82 eV.", "The polarisations' onsets lie close together: their spread, from where one reaches 1 per μm to where all do, is 0.04 eV.", "Up to 12 eV, the mean ε₂, smoothed by 0.1 eV, has peaks of 3.2 at 6.6 eV and 3.6 at 7.8 eV.", "Without the coupling, by the same functional and shift, absorption would reach 1 per μm at 5.14 eV, which is 0.04 eV above its band gap of 5.10 eV; the index at 589 nm would be 1.69; the Abbe number would be 26.7; a film's efficiency would be 0.0%.", "The remaining notes are on the crystal's structure and ground state.", "The crystal's strongest bonds, judged by their lengths, formed layers before its relaxation, and now form a three-dimensional network."]}, "run_times": {"this_property": ["r²SCAN single point, 2 runs (6 atoms): 7 s (36 k-points) and 11 s (147 k-points) on 4 vCPUs (Intel Xeon).", "r²SCAN single point with band energies, 3 runs (6 atoms, 36 k-points): from 7 s (bands at 7 k-points) to 16 s (bands at 63 k-points) on 4 vCPUs (Intel Xeon), summing to 31 s.", "HSE06 single point with band energies (6 atoms, 32 k-points, bands at 3 k-points): 11 s on 16 vCPUs (Intel Xeon).", "r²SCAN+SOC single point with band energies (6 atoms, 36 k-points, with a search for the band edges over many further k-points): 10 s on 16 vCPUs (Intel Xeon).", "r²SCAN+SOC single point with independent-particle optics (6 atoms, 64 k-points, 4,096-point k-mesh for the optics, 140 bands): 7.7 min on 16 vCPUs (Intel Xeon).", "r²SCAN single point with independent-particle optics (6 atoms, 64 k-points, 4,096-point k-mesh for the optics, 70 bands): 51 s on 16 vCPUs (Intel Xeon).", "r²SCAN single point with independent-particle optics (6 atoms, 64 k-points, 70 bands, k·p interpolation between the k-points): 57 s on 4 vCPUs (Intel Xeon).", "Together these used 2.5 vCPU-hours."]}}